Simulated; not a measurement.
{"formula": "AgGa6Al2", "space_group": "P-6m2", "property": "relaxed structure and formation energy", "method": {"name": "r²SCAN", "program": "dft", "known_error": "On alloys and other crystals with few anions or none in our tests, it missed measured formation enthalpies by 0.05 eV per atom and volumes by 1.5% on average. Its competing phases and elements may have used any of our builds. Put on one zero, their energies agreed within 0.13 meV per atom in nine of ten, but about one magnetic run in fifty ended in another state."}, "notes": ["A learned potential took the relaxation's first steps, and DFT finished it. No distortion of lower symmetry was looked for, except any that an order of spins or orbitals brings, so the crystal may be unstable against one.", "The hull is built from a list of measured and predicted phases of these elements, in the same method. Most of those were relaxed by a learned potential and then loosely by DFT, which in a few left the potential's cell as it was.", "In our tests the cohesive energies of 22 transition metals missed by 0.4 eV per atom on average, and a compound carries its elements' errors in proportion.", "The states at the Fermi level are averaged over about 0.1 eV.", "A label such as Ga1 counts that element's sites, in the structure's order.", "The formation energy is relative to fcc Ag, α-Ga and fcc Al.", "Our list of phases has no other structure of this formula, so none was compared."], "structure": {"cell": {"a": 2.893, "c": 21.469}, "sites": [["Ag", "1a", 0, 0, 0], ["Ga", "2g", 0, 0, 0.2232], ["Ga", "2g", 0, 0, 0.4388], ["Ga", "2h", "1/3", "2/3", 0.1105], ["Al", "2h", "1/3", "2/3", 0.3325]], "relaxed_in": "r²SCAN", "before_relaxation": {"source": "a calculated one from the Alexandria database", "space_group": "P-6m2", "cell": {"a": 2.926, "c": 21.917}, "sites": [["Ag", "1a", 0, 0, 0], ["Ga", "2g", 0, 0, 0.2192], ["Ga", "2g", 0, 0, 0.4398], ["Ga", "2h", "1/3", "2/3", 0.1086], ["Al", "2h", "1/3", "2/3", 0.3321]]}}, "values": {"formation_energy_eV_per_atom": 0.114, "energy_above_hull_meV_per_atom": 124, "cohesive_energy_eV_per_atom": 2.9, "band_gap_eV": 0.0, "states_at_fermi_level_per_eV_per_atom": 0.4, "unenhanced_sommerfeld_coefficient_mJ_per_K2_per_mol_of_atoms": 0.94, "density_g_per_cm3": 6.19, "volume_Å3_per_atom": 17.29, "magnetic_order": "none", "dimensions_of_bonding": 3, "is_polar": false, "nearest_neighbours_Å": {"Ga–Ga": 2.63, "Ga–Al": 2.83, "Ag–Ag": 2.89}, "neighbours": {"Ag": "6 Ag at 2.89 Å and 6 Ga at 2.90 Å [anticuboctahedron]", "Ga1": "3 Al at 2.88 Å and 9 Ga (6 at 2.89 and 3 at 2.94 Å) [anticuboctahedron]", "Ga2": "7 Ga (1 at 2.63 and 6 at 2.89 Å) and 3 Al at 2.83 Å", "Ga3": "9 Ga (6 at 2.89 and 3 at 2.94 Å) and 3 Ag at 2.90 Å [anticuboctahedron]", "Al": "6 Ga (3 at 2.83 and 3 at 2.88 Å) and 6 Al at 2.89 Å [anticuboctahedron]"}, "lowest_mixture_of_other_formulas": [{"formula": "Ga", "share_of_atoms": 0.667}, {"formula": "AgAl", "space_group": "Pmmn", "share_of_atoms": 0.222, "formation_energy_eV_per_atom": -0.043, "structure_is_from": "Alexandria"}, {"formula": "Al", "share_of_atoms": 0.111}], "energy_above_that_mixture_meV_per_atom": 124}, "notes_on_the_results": {"notes": ["No moments survive from a start with parallel spins."]}, "run_times": {"relaxation_and_ground_state": ["The learned potential PET-MAD, first guess at the structure, which DFT may not use (9 atoms): 9 s on 4 vCPUs (AMD EPYC).", "r²SCAN single point, 3 runs (9 atoms): from 11 s (288 k-points, light settings) to 21 s (288 k-points, spin-polarised, light settings) on 4 vCPUs (AMD EPYC), summing to 46 s.", "r²SCAN relaxation (9 atoms, 338 k-points, 7 steps): 39 s on 4 vCPUs (AMD EPYC).", "r²SCAN relaxation (9 atoms, 867 k-points, 5 steps): 14 s on 16 vCPUs (AMD EPYC).", "r²SCAN single point with band energies (9 atoms, 392 k-points, bands at 136 k-points): 14 s on 16 vCPUs (AMD EPYC).", "Together these used 14 vCPU-minutes."]}}